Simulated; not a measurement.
{"material": "amorphous Ga₁O₀.₉₁N₀.₃₉ on 4H-SiC", "family": "amorphous insulators on GaN and silicon carbide", "design": {"channel": "4H-SiC", "host": "Ga", "guest": null, "share": 0.4, "nitrogen": 0.3}, "what": "one periodic stack of amorphous Ga₁O₀.₉₁N₀.₃₉ and 4H-SiC(0001), with two interfaces", "formula": "Ga54C120H24N24O57Si120", "method": "Quenched from the melt with the learned potential PET-MAD, and partly relaxed in r²SCAN with the channel's inner planes held. The barriers use this stack's line-up, HSE06 edges for the channel, and dielectric-dependent PBE0 edges for the vibrating glass. The channel is two mirrored halves, whose backs are capped with hydrogen and face each other across a gap.", "check_against_measurements": {"summary": "Barriers for holes were compared with 18 photoemission values from three groups, mostly of simple oxides on GaN. A change of insulator within one group's values was 0.63 eV off, against 1.03 eV for predicting no change, but among the metal oxides alone it was hardly better than predicting no change. Barriers for electrons failed the same check (1.6 eV off, no better than no change), and oxynitrides, the interface's own dipole and the other properties are unchecked.", "properties": {"barrier for holes": {"bar": "missed, with an error in a change of 0.63 eV, where 0.5 was allowed and predicting no change gives 1.03", "least_change_taken_as_resolved": "0.65 eV"}}, "failed": {"barrier for electrons": "an error in a change of 1.63 eV, against a bar of 0.50 and 1.60 for predicting no change"}}, "known_limit": "Against 12 measured cases on GaN and SiC, ten of this method's conduction edges were within about 0.8 eV, as often high as low. MgO's was about 3 eV too low, and that of an oxide of Al and Ti 1.5 eV too high. So a change in the barrier for electrons between insulators was no better than predicting none.", "caveats": ["By our own rule, a cell is partly crystallised if its cations' strongest Bragg peak is over half a perfect crystal's. Glassy ones have 0.15 to 0.4 of it, and some lie between.", "The hybrid's gaps of these glasses can miss those of real films by about 2 eV either way. Silica's is 9.9 eV against a measured 8.9 (Afanas'ev and Stesmans, 2000), and MgO's barriers on GaN are 2.3 eV for holes and 0.1 for electrons, against a measured 1.2 and 2.8 (Supardan and colleagues, 2019)."], "quench_ps": 13.8, "partly_crystallised": false, "strongest_bragg_peak_of_the_cations": 0.318, "barriers_ev": {"electrons": -1.335, "holes": 1.529}, "r2scan_gap_at_one_k_point_ev": 1.304, "largest_force_left_ev_angstrom": 0.033, "structure_from_learned_potential": {"lattice_angstrom": [[9.228, 5.328, 0.0], [-9.228, 5.328, 0.0], [0.0, 0.0, 46.797]], "sites_fractional": [["Si", 0.9979, 0.4995, 0.5872], ["Si", 0.1656, 0.8323, 0.5878], ["Si", 0.9973, 0.9987, 0.5857], ["Si", 0.1646, 0.3345, 0.586], ["Si", 0.3342, 0.6662, 0.5864], ["Si", 0.3327, 0.1667, 0.5858], ["Si", 0.498, 0.4984, 0.5874], ["Si", 0.6655, 0.835, 0.5845], ["Si", 0.498, 0.9984, 0.5849], ["Si", 0.6656, 0.3329, 0.5848], ["Si", 0.8321, 0.6661, 0.5864], ["Si", 0.8298, 0.1653, 0.5853], ["C", 0.1657, 0.6659, 0.5732], ["C", 0.3312, 0.9988, 0.5727], ["C", 0.1652, 0.1667, 0.5728], ["C", 0.3331, 0.4993, 0.5725], ["C", 0.4988, 0.8332, 0.5717], ["C", 0.4989, 0.3336, 0.5724], ["C", 0.6648, 0.6663, 0.5728], ["C", 0.8323, 0.0008, 0.5718], ["C", 0.6644, 0.1656, 0.5719], ["C", 0.8325, 0.4999, 0.5723], ["C", 0.9997, 0.8328, 0.5728], ["C", 0.9968, 0.3324, 0.5727], ["Si", 0.1662, 0.6665, 0.5326], ["Si", 0.3325, 0.9993, 0.5321], ["Si", 0.1665, 0.1667, 0.5322], ["Si", 0.3334, 0.4999, 0.5323], ["Si", 0.4994, 0.833, 0.5316], ["Si", 0.4997, 0.3338, 0.5321], ["Si", 0.6661, 0.6662, 0.5322], ["Si", 0.8333, 0.0002, 0.5316], ["Si", 0.6663, 0.1665, 0.5316], ["Si", 0.8336, 0.5004, 0.5321], ["Si", 0.0002, 0.833, 0.5324], ["Si", 0.9996, 0.3336, 0.5322], ["C", 0.1667, 0.5, 0.5185], ["C", 0.3333, 0.8333, 0.5185], ["C", 0.1667, 1.0, 0.5185], ["C", 0.3333, 0.3333, 0.5185], ["C", 0.5, 0.6667, 0.5185], ["C", 0.5, 0.1667, 0.5185], ["C", 0.6667, 0.5, 0.5185], ["C", 0.8333, 0.8333, 0.5185], ["C", 0.6667, 1.0, 0.5185], ["C", 0.8333, 0.3333, 0.5185], ["C", 0.0, 0.6667, 0.5185], ["C", 0.0, 0.1667, 0.5185], ["Si", 0.1667, 0.5, 0.478], ["Si", 0.3333, 0.8333, 0.478], ["Si", 0.1667, 1.0, 0.478], ["Si", 0.3333, 0.3333, 0.478], ["Si", 0.5, 0.6667, 0.478], ["Si", 0.5, 0.1667, 0.478], ["Si", 0.6667, 0.5, 0.478], ["Si", 0.8333, 0.8333, 0.478], ["Si", 0.6667, 1.0, 0.478], ["Si", 0.8333, 0.3333, 0.478], ["Si", 0.0, 0.6667, 0.478], ["Si", 0.0, 0.1667, 0.478], ["C", 0.1667, 0.6667, 0.4645], ["C", 0.3333, 0.0, 0.4645], ["C", 0.1667, 0.1667, 0.4645], ["C", 0.3333, 0.5, 0.4645], ["C", 0.5, 0.8333, 0.4645], ["C", 0.5, 0.3333, 0.4645], ["C", 0.6667, 0.6667, 0.4645], ["C", 0.8333, 0.0, 0.4645], ["C", 0.6667, 0.1667, 0.4645], ["C", 0.8333, 0.5, 0.4645], ["C", 0.0, 0.8333, 0.4645], ["C", 0.0, 0.3333, 0.4645], ["Si", 0.1667, 0.6667, 0.4242], ["Si", 0.3333, 0.0, 0.4242], ["Si", 0.1667, 0.1667, 0.4242], ["Si", 0.3333, 0.5, 0.4242], ["Si", 0.5, 0.8333, 0.4242], ["Si", 0.5, 0.3333, 0.4242], ["Si", 0.6667, 0.6667, 0.4242], ["Si", 0.8333, 0.0, 0.4242], ["Si", 0.6667, 0.1667, 0.4242], ["Si", 0.8333, 0.5, 0.4242], ["Si", 0.0, 0.8333, 0.4242], ["Si", 0.0, 0.3333, 0.4242], ["C", 1.0, 0.5, 0.4108], ["C", 0.1667, 0.8333, 0.4108], ["C", 0.0, 0.0, 0.4108], ["C", 0.1667, 0.3333, 0.4108], ["C", 0.3333, 0.6667, 0.4108], ["C", 0.3333, 0.1667, 0.4108], ["C", 0.5, 0.5, 0.4108], ["C", 0.6667, 0.8333, 0.4108], ["C", 0.5, 1.0, 0.4108], ["C", 0.6667, 0.3333, 0.4108], ["C", 0.8333, 0.6667, 0.4108], ["C", 0.8333, 0.1667, 0.4108], ["Si", 1.0, 0.5, 0.3704], ["Si", 0.1667, 0.8333, 0.3704], ["Si", 0.0, 0.0, 0.3704], ["Si", 0.1667, 0.3333, 0.3704], ["Si", 0.3333, 0.6667, 0.3704], ["Si", 0.3333, 0.1667, 0.3704], ["Si", 0.5, 0.5, 0.3704], ["Si", 0.6667, 0.8333, 0.3704], ["Si", 0.5, 1.0, 0.3704], ["Si", 0.6667, 0.3333, 0.3704], ["Si", 0.8333, 0.6667, 0.3704], ["Si", 0.8333, 0.1667, 0.3704], ["C", 0.1667, 0.6667, 0.3569], ["C", 0.3333, 0.0, 0.3569], ["C", 0.1667, 0.1667, 0.3569], ["C", 0.3333, 0.5, 0.3569], ["C", 0.5, 0.8333, 0.3569], ["C", 0.5, 0.3333, 0.3569], ["C", 0.6667, 0.6667, 0.3569], ["C", 0.8333, 0.0, 0.3569], ["C", 0.6667, 0.1667, 0.3569], ["C", 0.8333, 0.5, 0.3569], ["C", 0.0, 0.8333, 0.3569], ["C", 0.0, 0.3333, 0.3569], ["H", 0.1667, 0.6667, 0.334], ["H", 0.3333, 0.0, 0.334], ["H", 0.1667, 0.1667, 0.334], ["H", 0.3333, 0.5, 0.334], ["H", 0.5, 0.8333, 0.334], ["H", 0.5, 0.3333, 0.334], ["H", 0.6667, 0.6667, 0.334], ["H", 0.8333, 0.0, 0.334], ["H", 0.6667, 0.1667, 0.334], ["H", 0.8333, 0.5, 0.334], ["H", 0.0, 0.8333, 0.334], ["H", 0.0, 0.3333, 0.334], ["Si", 0.0022, 0.5024, 0.0008], ["Si", 0.1674, 0.8372, 0.0001], ["Si", 0.9993, 0.0032, 0.0003], ["Si", 0.1688, 0.3382, 0.0], ["Si", 0.3326, 0.6705, 0.0016], ["Si", 0.3342, 0.1714, 0.9985], ["Si", 0.5028, 0.5071, 0.9971], ["Si", 0.6667, 0.8369, 0.9985], ["Si", 0.5049, 0.0049, 0.0009], ["Si", 0.6681, 0.337, 0.0002], ["Si", 0.8367, 0.6727, 0.0007], ["Si", 0.8377, 0.1699, 0.9999], ["C", 0.1674, 0.6713, 0.0141], ["C", 0.3354, 0.0041, 0.0127], ["C", 0.1685, 0.1708, 0.0133], ["C", 0.337, 0.5047, 0.013], ["C", 0.5011, 0.8366, 0.0137], ["C", 0.5014, 0.3391, 0.012], ["C", 0.6683, 0.6704, 0.0121], ["C", 0.832, 0.0011, 0.0138], ["C", 0.6697, 0.1717, 0.0134], ["C", 0.8339, 0.5037, 0.0133], ["C", 0.002, 0.8367, 0.0137], ["C", 0.0028, 0.3365, 0.0142], ["Si", 0.1668, 0.6676, 0.0541], ["Si", 0.3335, 0.0008, 0.0535], ["Si", 0.1671, 0.1676, 0.0535], ["Si", 0.3342, 0.5004, 0.0535], ["Si", 0.5005, 0.834, 0.0539], ["Si", 0.4999, 0.3346, 0.0531], ["Si", 0.6666, 0.6672, 0.0532], ["Si", 0.8329, 0.0, 0.0536], ["Si", 0.6673, 0.1676, 0.0538], ["Si", 0.8332, 0.5004, 0.0538], ["Si", 0.0003, 0.8339, 0.054], ["Si", 0.0006, 0.3335, 0.0539], ["C", 0.1667, 0.5, 0.0671], ["C", 0.3333, 0.8333, 0.0671], ["C", 0.1667, 1.0, 0.0671], ["C", 0.3333, 0.3333, 0.0671], ["C", 0.5, 0.6667, 0.0671], ["C", 0.5, 0.1667, 0.0671], ["C", 0.6667, 0.5, 0.0671], ["C", 0.8333, 0.8333, 0.0671], ["C", 0.6667, 1.0, 0.0671], ["C", 0.8333, 0.3333, 0.0671], ["C", 0.0, 0.6667, 0.0671], ["C", 0.0, 0.1667, 0.0671], ["Si", 0.1667, 0.5, 0.1076], ["Si", 0.3333, 0.8333, 0.1076], ["Si", 0.1667, 1.0, 0.1076], ["Si", 0.3333, 0.3333, 0.1076], ["Si", 0.5, 0.6667, 0.1076], ["Si", 0.5, 0.1667, 0.1076], ["Si", 0.6667, 0.5, 0.1076], ["Si", 0.8333, 0.8333, 0.1076], ["Si", 0.6667, 1.0, 0.1076], ["Si", 0.8333, 0.3333, 0.1076], ["Si", 0.0, 0.6667, 0.1076], ["Si", 0.0, 0.1667, 0.1076], ["C", 0.1667, 0.6667, 0.1211], ["C", 0.3333, 0.0, 0.1211], ["C", 0.1667, 0.1667, 0.1211], ["C", 0.3333, 0.5, 0.1211], ["C", 0.5, 0.8333, 0.1211], ["C", 0.5, 0.3333, 0.1211], ["C", 0.6667, 0.6667, 0.1211], ["C", 0.8333, 0.0, 0.1211], ["C", 0.6667, 0.1667, 0.1211], ["C", 0.8333, 0.5, 0.1211], ["C", 0.0, 0.8333, 0.1211], ["C", 0.0, 0.3333, 0.1211], ["Si", 0.1667, 0.6667, 0.1614], ["Si", 0.3333, 0.0, 0.1614], ["Si", 0.1667, 0.1667, 0.1614], ["Si", 0.3333, 0.5, 0.1614], ["Si", 0.5, 0.8333, 0.1614], ["Si", 0.5, 0.3333, 0.1614], ["Si", 0.6667, 0.6667, 0.1614], ["Si", 0.8333, 0.0, 0.1614], ["Si", 0.6667, 0.1667, 0.1614], ["Si", 0.8333, 0.5, 0.1614], ["Si", 0.0, 0.8333, 0.1614], ["Si", 0.0, 0.3333, 0.1614], ["C", 1.0, 0.5, 0.1747], ["C", 0.1667, 0.8333, 0.1747], ["C", 0.0, 0.0, 0.1747], ["C", 0.1667, 0.3333, 0.1747], ["C", 0.3333, 0.6667, 0.1747], ["C", 0.3333, 0.1667, 0.1747], ["C", 0.5, 0.5, 0.1747], ["C", 0.6667, 0.8333, 0.1747], ["C", 0.5, 1.0, 0.1747], ["C", 0.6667, 0.3333, 0.1747], ["C", 0.8333, 0.6667, 0.1747], ["C", 0.8333, 0.1667, 0.1747], ["Si", 1.0, 0.5, 0.2152], ["Si", 0.1667, 0.8333, 0.2152], ["Si", 0.0, 0.0, 0.2152], ["Si", 0.1667, 0.3333, 0.2152], ["Si", 0.3333, 0.6667, 0.2152], ["Si", 0.3333, 0.1667, 0.2152], ["Si", 0.5, 0.5, 0.2152], ["Si", 0.6667, 0.8333, 0.2152], ["Si", 0.5, 1.0, 0.2152], ["Si", 0.6667, 0.3333, 0.2152], ["Si", 0.8333, 0.6667, 0.2152], ["Si", 0.8333, 0.1667, 0.2152], ["C", 0.1667, 0.6667, 0.2287], ["C", 0.3333, 0.0, 0.2287], ["C", 0.1667, 0.1667, 0.2287], ["C", 0.3333, 0.5, 0.2287], ["C", 0.5, 0.8333, 0.2287], ["C", 0.5, 0.3333, 0.2287], ["C", 0.6667, 0.6667, 0.2287], ["C", 0.8333, 0.0, 0.2287], ["C", 0.6667, 0.1667, 0.2287], ["C", 0.8333, 0.5, 0.2287], ["C", 0.0, 0.8333, 0.2287], ["C", 0.0, 0.3333, 0.2287], ["H", 0.1667, 0.6667, 0.2516], ["H", 0.3333, 0.0, 0.2516], ["H", 0.1667, 0.1667, 0.2516], ["H", 0.3333, 0.5, 0.2516], ["H", 0.5, 0.8333, 0.2516], ["H", 0.5, 0.3333, 0.2516], ["H", 0.6667, 0.6667, 0.2516], ["H", 0.8333, 0.0, 0.2516], ["H", 0.6667, 0.1667, 0.2516], ["H", 0.8333, 0.5, 0.2516], ["H", 0.0, 0.8333, 0.2516], ["H", 0.0, 0.3333, 0.2516], ["Ga", 0.9343, 0.3701, 0.8246], ["Ga", 0.6706, 0.6764, 0.6411], ["O", 0.902, 0.6516, 0.8536], ["O", 0.9588, 0.805, 0.7384], ["Ga", 0.8345, 0.0264, 0.8364], ["Ga", 0.3443, 0.0137, 0.9474], ["Ga", 0.38, 0.2567, 0.7783], ["Ga", 0.9905, 0.1572, 0.9469], ["O", 0.1717, 0.5039, 0.6661], ["Ga", 0.307, 0.6788, 0.886], ["Ga", 0.8709, 0.159, 0.7741], ["O", 0.1106, 0.5567, 0.8234], ["Ga", 0.1245, 0.2369, 0.7436], ["Ga", 0.8321, 0.5059, 0.6437], ["Ga", 0.1478, 0.165, 0.6748], ["O", 0.9666, 0.5741, 0.7707], ["O", 0.4992, 0.5071, 0.9618], ["O", 0.8112, 0.4985, 0.7252], ["O", 0.6518, 0.0046, 0.6655], ["O", 0.6984, 0.6756, 0.905], ["N", 0.3464, 0.0693, 0.7684], ["Ga", 0.9637, 0.6727, 0.7109], ["Ga", 0.409, 0.4817, 0.8403], ["Ga", 0.1747, 0.6629, 0.6427], ["Ga", 0.8403, 0.0074, 0.6455], ["O", 0.5045, 0.9981, 0.6205], ["O", 0.5325, 0.6906, 0.6659], ["O", 0.4334, 0.5741, 0.806], ["Ga", 0.6868, 0.1709, 0.9468], ["O", 0.9693, 0.0634, 0.7624], ["Ga", 0.1605, 0.5084, 0.9471], ["N", 0.768, 0.631, 0.7931], ["Ga", 0.067, 0.5142, 0.7481], ["N", 0.948, 0.2069, 0.8119], ["O", 0.6698, 0.003, 0.8574], ["N", 0.1665, 0.8337, 0.6252], ["O", 0.8511, 0.6761, 0.9643], ["O", 0.8138, 0.3267, 0.6664], ["Ga", 0.9379, 0.419, 0.8956], ["N", 0.1688, 0.3433, 0.9629], ["Ga", 0.0072, 0.3495, 0.6476], ["O", 0.9831, 0.176, 0.6644], ["O", 0.5077, 0.1316, 0.8591], ["O", 0.6879, 0.8542, 0.8174], ["O", 0.5676, 0.4463, 0.8485], ["Ga", 0.286, 0.6294, 0.8036], ["Ga", 0.095, 0.7144, 0.8397], ["O", 0.657, 0.4564, 0.67], ["O", 0.3408, 0.168, 0.6207], ["Ga", 0.4782, 0.3296, 0.6481], ["O", 0.6724, 0.0775, 0.7706], ["Ga", 0.3367, 0.9797, 0.879], ["N", 0.9995, 0.0342, 0.8502], ["Ga", 0.7487, 0.5229, 0.8288], ["O", 0.1615, 0.3451, 0.6208], ["Ga", 0.5237, 0.8443, 0.8367], ["O", 0.64, 0.8205, 0.9639], ["O", 0.3988, 0.6351, 0.7144], ["Ga", 0.194, 0.3612, 0.8938], ["O", 0.9937, 0.316, 0.7476], ["O", 0.5593, 0.7152, 0.7607], ["O", 0.656, 0.1975, 0.7173], ["O", 0.5766, 0.3203, 0.7632], ["N", 0.4657, 0.9226, 0.7299], ["Ga", 0.9923, 0.8329, 0.646], ["O", 0.1514, 0.9958, 0.6675], ["O", 0.1663, 0.8505, 0.9639], ["O", 0.3215, 0.3328, 0.6684], ["N", 0.1451, 0.5053, 0.9055], ["Ga", 0.4882, 0.8324, 0.947], ["O", 0.7819, 0.3918, 0.8086], ["N", 0.3234, 0.2646, 0.8176], ["O", 0.4275, 0.6646, 0.8569], ["Ga", 0.3207, 0.7649, 0.7084], ["Ga", 0.0005, 0.8553, 0.9463], ["N", 0.5102, 0.0079, 0.9631], ["Ga", 0.7149, 0.3636, 0.6964], ["O", 0.1108, 0.8242, 0.8058], ["Ga", 0.305, 0.9293, 0.7934], ["O", 0.2197, 0.3714, 0.855], ["Ga", 0.6447, 0.0235, 0.7062], ["N", 0.991, 0.9988, 0.9645], ["Ga", 0.1255, 0.2018, 0.8286], ["Ga", 0.5244, 0.1256, 0.7489], ["O", 0.8285, 0.8425, 0.6642], ["Ga", 0.3088, 0.0055, 0.6466], ["Ga", 0.7601, 0.4624, 0.7694], ["O", 0.9684, 0.6709, 0.6721], ["Ga", 0.2932, 0.2915, 0.9417], ["Ga", 0.6526, 0.1668, 0.6441], ["N", 0.8283, 0.6639, 0.6233], ["O", 0.4534, 0.7205, 0.9151], ["O", 0.1275, 0.6557, 0.72], ["O", 0.0106, 0.8575, 0.9064], ["N", 0.3395, 0.1713, 0.9618], ["N", 0.4981, 0.4971, 0.6248], ["N", 0.1021, 0.1836, 0.9134], ["Ga", 0.8559, 0.6819, 0.8912], ["O", 0.6685, 0.3274, 0.6202], ["O", 0.2744, 0.1128, 0.8764], ["Ga", 0.5351, 0.8792, 0.7641], ["O", 0.4852, 0.1584, 0.6629], ["Ga", 0.9188, 0.9553, 0.7274], ["O", 0.325, 0.6739, 0.9659], ["O", 0.3784, 0.9479, 0.9146], ["N", 0.9936, 0.499, 0.6243], ["O", 0.3804, 0.4197, 0.9106], ["Ga", 0.6922, 0.1787, 0.8713], ["Ga", 0.964, 0.7479, 0.7772], ["N", 0.0073, 0.5116, 0.9648], ["N", 0.3428, 0.6707, 0.623], ["Ga", 0.5917, 0.7454, 0.7024], ["Ga", 0.5331, 0.5962, 0.9246], ["O", 0.2436, 0.5828, 0.7659], ["N", 0.8387, 0.1678, 0.9638], ["O", 0.9818, 0.9909, 0.6205], ["O", 0.3325, 0.8194, 0.67], ["N", 0.2573, 0.797, 0.8633], ["N", 0.4142, 0.8371, 0.8018], ["O", 0.0852, 0.1162, 0.7128], ["O", 0.8173, 0.1565, 0.6211], ["O", 0.6837, 0.3414, 0.964], ["Ga", 0.4906, 0.8314, 0.6446], ["Ga", 0.0745, 0.0417, 0.886], ["Ga", 0.4196, 0.2349, 0.848], ["Ga", 0.8493, 0.5097, 0.9496], ["N", 0.8653, 0.3395, 0.8613], ["Ga", 0.3821, 0.5434, 0.7493], ["Ga", 0.3239, 0.4916, 0.6447], ["O", 0.8768, 0.5411, 0.9112], ["O", 0.6663, 0.8435, 0.6203], ["Ga", 0.6345, 0.6945, 0.7944], ["N", 0.7327, 0.9137, 0.7187], ["N", 0.3135, 0.3502, 0.7537], ["O", 0.7442, 0.2322, 0.9102]]}, "structure_after_r2scan": {"lattice_angstrom": [[9.228, 5.328, 0.0], [-9.228, 5.328, 0.0], [0.0, 0.0, 46.797]], "sites_fractional": [["Si", 0.9975, 0.4971, 0.5868], ["Si", 0.1655, 0.8306, 0.5874], ["Si", 0.997, 0.9968, 0.5854], ["Si", 0.1642, 0.3322, 0.5856], ["Si", 0.3337, 0.6639, 0.5859], ["Si", 0.3328, 0.165, 0.5854], ["Si", 0.4974, 0.4958, 0.587], ["Si", 0.6655, 0.833, 0.5842], ["Si", 0.4981, 0.9966, 0.5845], ["Si", 0.6652, 0.3306, 0.5845], ["Si", 0.8318, 0.6639, 0.5862], ["Si", 0.8298, 0.1632, 0.585], ["C", 0.1654, 0.6642, 0.573], ["C", 0.3313, 0.9972, 0.5726], ["C", 0.1651, 0.1648, 0.5728], ["C", 0.3326, 0.4972, 0.5723], ["C", 0.4987, 0.8314, 0.5717], ["C", 0.499, 0.3317, 0.5722], ["C", 0.6646, 0.6645, 0.5727], ["C", 0.8321, 0.9989, 0.5717], ["C", 0.6644, 0.1638, 0.5718], ["C", 0.8321, 0.498, 0.5722], ["C", 0.9995, 0.8311, 0.5727], ["C", 0.9967, 0.3305, 0.5725], ["Si", 0.1661, 0.6662, 0.5324], ["Si", 0.3325, 0.999, 0.532], ["Si", 0.1664, 0.1664, 0.5321], ["Si", 0.3334, 0.4995, 0.5321], ["Si", 0.4994, 0.8327, 0.5316], ["Si", 0.4997, 0.3334, 0.5319], ["Si", 0.666, 0.6659, 0.5321], ["Si", 0.8333, 0.9999, 0.5316], ["Si", 0.6663, 0.1662, 0.5315], ["Si", 0.8335, 0.5, 0.532], ["Si", 0.0001, 0.8327, 0.5323], ["Si", 0.9994, 0.3331, 0.532], ["C", 0.1667, 0.5, 0.5185], ["C", 0.3333, 0.8333, 0.5185], ["C", 0.1667, 1.0, 0.5185], ["C", 0.3333, 0.3333, 0.5185], ["C", 0.5, 0.6667, 0.5185], ["C", 0.5, 0.1667, 0.5185], ["C", 0.6667, 0.5, 0.5185], ["C", 0.8333, 0.8333, 0.5185], ["C", 0.6667, 1.0, 0.5185], ["C", 0.8333, 0.3333, 0.5185], ["C", 0.0, 0.6667, 0.5185], ["C", 0.0, 0.1667, 0.5185], ["Si", 0.1667, 0.5, 0.478], ["Si", 0.3333, 0.8333, 0.478], ["Si", 0.1667, 1.0, 0.478], ["Si", 0.3333, 0.3333, 0.478], ["Si", 0.5, 0.6667, 0.478], ["Si", 0.5, 0.1667, 0.478], ["Si", 0.6667, 0.5, 0.478], ["Si", 0.8333, 0.8333, 0.478], ["Si", 0.6667, 1.0, 0.478], ["Si", 0.8333, 0.3333, 0.478], ["Si", 0.0, 0.6667, 0.478], ["Si", 0.0, 0.1667, 0.478], ["C", 0.1667, 0.6667, 0.4645], ["C", 0.3333, 0.0, 0.4645], ["C", 0.1667, 0.1667, 0.4645], ["C", 0.3333, 0.5, 0.4645], ["C", 0.5, 0.8333, 0.4645], ["C", 0.5, 0.3333, 0.4645], ["C", 0.6667, 0.6667, 0.4645], ["C", 0.8333, 0.0, 0.4645], ["C", 0.6667, 0.1667, 0.4645], ["C", 0.8333, 0.5, 0.4645], ["C", 0.0, 0.8333, 0.4645], ["C", 0.0, 0.3333, 0.4645], ["Si", 0.1667, 0.6667, 0.4242], ["Si", 0.3333, 0.0, 0.4242], ["Si", 0.1667, 0.1667, 0.4242], ["Si", 0.3333, 0.5, 0.4242], ["Si", 0.5, 0.8333, 0.4242], ["Si", 0.5, 0.3333, 0.4242], ["Si", 0.6667, 0.6667, 0.4242], ["Si", 0.8333, 0.0, 0.4242], ["Si", 0.6667, 0.1667, 0.4242], ["Si", 0.8333, 0.5, 0.4242], ["Si", 0.0, 0.8333, 0.4242], ["Si", 0.0, 0.3333, 0.4242], ["C", 1.0, 0.5, 0.4108], ["C", 0.1667, 0.8333, 0.4108], ["C", 0.0, 0.0, 0.4108], ["C", 0.1667, 0.3333, 0.4108], ["C", 0.3333, 0.6667, 0.4108], ["C", 0.3333, 0.1667, 0.4108], ["C", 0.5, 0.5, 0.4108], ["C", 0.6667, 0.8333, 0.4108], ["C", 0.5, 1.0, 0.4108], ["C", 0.6667, 0.3333, 0.4108], ["C", 0.8333, 0.6667, 0.4108], ["C", 0.8333, 0.1667, 0.4108], ["Si", 1.0, 0.5, 0.3704], ["Si", 0.1667, 0.8333, 0.3704], ["Si", 0.0, 0.0, 0.3704], ["Si", 0.1667, 0.3333, 0.3704], ["Si", 0.3333, 0.6667, 0.3704], ["Si", 0.3333, 0.1667, 0.3704], ["Si", 0.5, 0.5, 0.3704], ["Si", 0.6667, 0.8333, 0.3704], ["Si", 0.5, 1.0, 0.3704], ["Si", 0.6667, 0.3333, 0.3704], ["Si", 0.8333, 0.6667, 0.3704], ["Si", 0.8333, 0.1667, 0.3704], ["C", 0.1667, 0.6667, 0.3569], ["C", 0.3333, 0.0, 0.3569], ["C", 0.1667, 0.1667, 0.3569], ["C", 0.3333, 0.5, 0.3569], ["C", 0.5, 0.8333, 0.3569], ["C", 0.5, 0.3333, 0.3569], ["C", 0.6667, 0.6667, 0.3569], ["C", 0.8333, 0.0, 0.3569], ["C", 0.6667, 0.1667, 0.3569], ["C", 0.8333, 0.5, 0.3569], ["C", 0.0, 0.8333, 0.3569], ["C", 0.0, 0.3333, 0.3569], ["H", 0.1667, 0.6667, 0.334], ["H", 0.3333, 0.0, 0.334], ["H", 0.1667, 0.1667, 0.334], ["H", 0.3333, 0.5, 0.334], ["H", 0.5, 0.8333, 0.334], ["H", 0.5, 0.3333, 0.334], ["H", 0.6667, 0.6667, 0.334], ["H", 0.8333, 0.0, 0.334], ["H", 0.6667, 0.1667, 0.334], ["H", 0.8333, 0.5, 0.334], ["H", 0.0, 0.8333, 0.334], ["H", 0.0, 0.3333, 0.334], ["Si", 0.0023, 0.5006, 0.0006], ["Si", 0.1666, 0.8347, 0.0002], ["Si", 0.9989, 0.0007, 1.0], ["Si", 0.1675, 0.3352, 0.0], ["Si", 0.3316, 0.6679, 0.0015], ["Si", 0.3338, 0.1678, 0.999], ["Si", 0.5031, 0.5054, 0.9983], ["Si", 0.6664, 0.8344, 0.9985], ["Si", 0.5043, 0.0027, 0.0008], ["Si", 0.6679, 0.3347, 0.0002], ["Si", 0.8364, 0.67, 0.0005], ["Si", 0.8374, 0.1678, 0.9996], ["C", 0.167, 0.6693, 0.014], ["C", 0.335, 0.0014, 0.0128], ["C", 0.168, 0.1684, 0.0132], ["C", 0.3362, 0.5025, 0.013], ["C", 0.5006, 0.8344, 0.0134], ["C", 0.5013, 0.3369, 0.0122], ["C", 0.6688, 0.6689, 0.0122], ["C", 0.832, 0.9993, 0.0136], ["C", 0.6692, 0.1696, 0.0133], ["C", 0.8337, 0.5016, 0.0132], ["C", 0.0012, 0.8345, 0.0136], ["C", 0.0024, 0.3348, 0.014], ["Si", 0.1666, 0.6672, 0.0541], ["Si", 0.3334, 0.0002, 0.0536], ["Si", 0.1668, 0.1671, 0.0535], ["Si", 0.3339, 0.5, 0.0536], ["Si", 0.5003, 0.8337, 0.0538], ["Si", 0.5, 0.3342, 0.0533], ["Si", 0.6669, 0.667, 0.0534], ["Si", 0.8328, 0.9996, 0.0536], ["Si", 0.6673, 0.1672, 0.0538], ["Si", 0.8332, 0.5001, 0.0538], ["Si", 0.0001, 0.8335, 0.0539], ["Si", 0.0005, 0.3331, 0.0539], ["C", 0.1667, 0.5, 0.0671], ["C", 0.3333, 0.8333, 0.0671], ["C", 0.1667, 1.0, 0.0671], ["C", 0.3333, 0.3333, 0.0671], ["C", 0.5, 0.6667, 0.0671], ["C", 0.5, 0.1667, 0.0671], ["C", 0.6667, 0.5, 0.0671], ["C", 0.8333, 0.8333, 0.0671], ["C", 0.6667, 1.0, 0.0671], ["C", 0.8333, 0.3333, 0.0671], ["C", 0.0, 0.6667, 0.0671], ["C", 0.0, 0.1667, 0.0671], ["Si", 0.1667, 0.5, 0.1076], ["Si", 0.3333, 0.8333, 0.1076], ["Si", 0.1667, 1.0, 0.1076], ["Si", 0.3333, 0.3333, 0.1076], ["Si", 0.5, 0.6667, 0.1076], ["Si", 0.5, 0.1667, 0.1076], ["Si", 0.6667, 0.5, 0.1076], ["Si", 0.8333, 0.8333, 0.1076], ["Si", 0.6667, 1.0, 0.1076], ["Si", 0.8333, 0.3333, 0.1076], ["Si", 0.0, 0.6667, 0.1076], ["Si", 0.0, 0.1667, 0.1076], ["C", 0.1667, 0.6667, 0.1211], ["C", 0.3333, 0.0, 0.1211], ["C", 0.1667, 0.1667, 0.1211], ["C", 0.3333, 0.5, 0.1211], ["C", 0.5, 0.8333, 0.1211], ["C", 0.5, 0.3333, 0.1211], ["C", 0.6667, 0.6667, 0.1211], ["C", 0.8333, 0.0, 0.1211], ["C", 0.6667, 0.1667, 0.1211], ["C", 0.8333, 0.5, 0.1211], ["C", 0.0, 0.8333, 0.1211], ["C", 0.0, 0.3333, 0.1211], ["Si", 0.1667, 0.6667, 0.1614], ["Si", 0.3333, 0.0, 0.1614], ["Si", 0.1667, 0.1667, 0.1614], ["Si", 0.3333, 0.5, 0.1614], ["Si", 0.5, 0.8333, 0.1614], ["Si", 0.5, 0.3333, 0.1614], ["Si", 0.6667, 0.6667, 0.1614], ["Si", 0.8333, 0.0, 0.1614], ["Si", 0.6667, 0.1667, 0.1614], ["Si", 0.8333, 0.5, 0.1614], ["Si", 0.0, 0.8333, 0.1614], ["Si", 0.0, 0.3333, 0.1614], ["C", 1.0, 0.5, 0.1747], ["C", 0.1667, 0.8333, 0.1747], ["C", 0.0, 0.0, 0.1747], ["C", 0.1667, 0.3333, 0.1747], ["C", 0.3333, 0.6667, 0.1747], ["C", 0.3333, 0.1667, 0.1747], ["C", 0.5, 0.5, 0.1747], ["C", 0.6667, 0.8333, 0.1747], ["C", 0.5, 1.0, 0.1747], ["C", 0.6667, 0.3333, 0.1747], ["C", 0.8333, 0.6667, 0.1747], ["C", 0.8333, 0.1667, 0.1747], ["Si", 1.0, 0.5, 0.2152], ["Si", 0.1667, 0.8333, 0.2152], ["Si", 0.0, 0.0, 0.2152], ["Si", 0.1667, 0.3333, 0.2152], ["Si", 0.3333, 0.6667, 0.2152], ["Si", 0.3333, 0.1667, 0.2152], ["Si", 0.5, 0.5, 0.2152], ["Si", 0.6667, 0.8333, 0.2152], ["Si", 0.5, 1.0, 0.2152], ["Si", 0.6667, 0.3333, 0.2152], ["Si", 0.8333, 0.6667, 0.2152], ["Si", 0.8333, 0.1667, 0.2152], ["C", 0.1667, 0.6667, 0.2287], ["C", 0.3333, 0.0, 0.2287], ["C", 0.1667, 0.1667, 0.2287], ["C", 0.3333, 0.5, 0.2287], ["C", 0.5, 0.8333, 0.2287], ["C", 0.5, 0.3333, 0.2287], ["C", 0.6667, 0.6667, 0.2287], ["C", 0.8333, 0.0, 0.2287], ["C", 0.6667, 0.1667, 0.2287], ["C", 0.8333, 0.5, 0.2287], ["C", 0.0, 0.8333, 0.2287], ["C", 0.0, 0.3333, 0.2287], ["H", 0.1667, 0.6667, 0.2516], ["H", 0.3333, 0.0, 0.2516], ["H", 0.1667, 0.1667, 0.2516], ["H", 0.3333, 0.5, 0.2516], ["H", 0.5, 0.8333, 0.2516], ["H", 0.5, 0.3333, 0.2516], ["H", 0.6667, 0.6667, 0.2516], ["H", 0.8333, 0.0, 0.2516], ["H", 0.6667, 0.1667, 0.2516], ["H", 0.8333, 0.5, 0.2516], ["H", 0.0, 0.8333, 0.2516], ["H", 0.0, 0.3333, 0.2516], ["Ga", 0.9274, 0.353, 0.8247], ["Ga", 0.6705, 0.6719, 0.6407], ["O", 0.8961, 0.6394, 0.8529], ["O", 0.9528, 0.7879, 0.7385], ["Ga", 0.8263, 0.0093, 0.8358], ["Ga", 0.342, 0.0101, 0.9474], ["Ga", 0.3692, 0.227, 0.7761], ["Ga", 0.9922, 0.1537, 0.946], ["O", 0.1711, 0.4982, 0.6659], ["Ga", 0.2992, 0.6763, 0.8872], ["Ga", 0.8655, 0.1427, 0.7742], ["O", 0.1058, 0.5401, 0.8239], ["Ga", 0.1165, 0.2193, 0.7435], ["Ga", 0.8317, 0.5008, 0.6433], ["Ga", 0.1462, 0.1591, 0.6746], ["O", 0.9577, 0.5551, 0.7705], ["O", 0.4974, 0.5017, 0.9621], ["O", 0.8052, 0.4826, 0.7247], ["O", 0.6523, 0.9975, 0.6649], ["O", 0.684, 0.6535, 0.9005], ["N", 0.3374, 0.0427, 0.764], ["Ga", 0.9593, 0.6566, 0.7107], ["Ga", 0.4221, 0.4981, 0.846], ["Ga", 0.1744, 0.6588, 0.6424], ["Ga", 0.8398, 0.0023, 0.6451], ["O", 0.5037, 0.9942, 0.6204], ["O", 0.5305, 0.6835, 0.6656], ["O", 0.4247, 0.5529, 0.8087], ["Ga", 0.6867, 0.1666, 0.9467], ["O", 0.9631, 0.0469, 0.7622], ["Ga", 0.1577, 0.5027, 0.9467], ["N", 0.7579, 0.6081, 0.7933], ["Ga", 0.0611, 0.4982, 0.7483], ["N", 0.9434, 0.1914, 0.8121], ["O", 0.6638, 0.9998, 0.8553], ["N", 0.1667, 0.8304, 0.625], ["O", 0.8489, 0.671, 0.964], ["O", 0.8125, 0.3201, 0.6659], ["Ga", 0.9326, 0.4061, 0.8953], ["N", 0.17, 0.3394, 0.9624], ["Ga", 0.0075, 0.3448, 0.6469], ["O", 0.9827, 0.1712, 0.664], ["O", 0.4957, 0.1228, 0.8604], ["O", 0.6775, 0.8371, 0.8171], ["O", 0.5549, 0.4282, 0.8471], ["Ga", 0.2808, 0.6122, 0.8036], ["Ga", 0.0883, 0.6994, 0.8391], ["O", 0.6553, 0.4499, 0.6701], ["O", 0.3417, 0.1657, 0.6204], ["Ga", 0.4785, 0.3261, 0.6476], ["O", 0.6676, 0.0585, 0.7701], ["Ga", 0.3235, 0.9706, 0.8792], ["N", 0.9888, 0.0085, 0.8482], ["Ga", 0.7426, 0.499, 0.8293], ["O", 0.1609, 0.3425, 0.6204], ["Ga", 0.5169, 0.8405, 0.8354], ["O", 0.6384, 0.8149, 0.9638], ["O", 0.3937, 0.6157, 0.7143], ["Ga", 0.1884, 0.3469, 0.894], ["O", 0.9872, 0.3, 0.7478], ["O", 0.5489, 0.6915, 0.7618], ["O", 0.6523, 0.1809, 0.7162], ["O", 0.5686, 0.2974, 0.7623], ["N", 0.4643, 0.9028, 0.7288], ["Ga", 0.9923, 0.8278, 0.6457], ["O", 0.1517, 0.9923, 0.6667], ["O", 0.1656, 0.8481, 0.9641], ["O", 0.3201, 0.3263, 0.6679], ["N", 0.1423, 0.497, 0.9049], ["Ga", 0.4863, 0.8286, 0.9477], ["O", 0.7735, 0.37, 0.8076], ["N", 0.2975, 0.1953, 0.8144], ["O", 0.4283, 0.6683, 0.8589], ["Ga", 0.3156, 0.7465, 0.7075], ["Ga", 0.9991, 0.8501, 0.9464], ["N", 0.5086, 0.0048, 0.9628], ["Ga", 0.7088, 0.3491, 0.6957], ["O", 0.1037, 0.8047, 0.8047], ["Ga", 0.2973, 0.9161, 0.7923], ["O", 0.2378, 0.352, 0.8557], ["Ga", 0.643, 0.0073, 0.7053], ["N", 0.9919, 0.9959, 0.964], ["Ga", 0.1198, 0.1751, 0.8268], ["Ga", 0.5205, 0.1042, 0.7472], ["O", 0.8289, 0.8381, 0.6641], ["Ga", 0.3088, 0.0039, 0.6456], ["Ga", 0.7501, 0.4423, 0.7693], ["O", 0.9691, 0.664, 0.672], ["Ga", 0.3283, 0.3215, 0.9472], ["Ga", 0.6529, 0.1615, 0.6434], ["N", 0.8285, 0.66, 0.6233], ["O", 0.4527, 0.7198, 0.9153], ["O", 0.1235, 0.6409, 0.7204], ["O", 0.9996, 0.8473, 0.9065], ["N", 0.341, 0.1691, 0.9621], ["N", 0.4979, 0.4933, 0.6245], ["N", 0.0529, 0.1698, 0.9083], ["Ga", 0.8533, 0.6709, 0.8906], ["O", 0.6679, 0.3241, 0.62], ["O", 0.2596, 0.1021, 0.8775], ["Ga", 0.532, 0.8601, 0.7633], ["O", 0.4858, 0.1538, 0.6624], ["Ga", 0.9135, 0.9383, 0.727], ["O", 0.3232, 0.6689, 0.9658], ["O", 0.3629, 0.9343, 0.9147], ["N", 0.9936, 0.4951, 0.6241], ["O", 0.3757, 0.415, 0.9118], ["Ga", 0.6822, 0.1717, 0.8709], ["Ga", 0.9531, 0.7274, 0.7771], ["N", 0.0074, 0.5093, 0.9645], ["N", 0.3419, 0.6663, 0.6227], ["Ga", 0.5862, 0.7274, 0.7023], ["Ga", 0.5323, 0.5984, 0.9232], ["O", 0.2369, 0.5618, 0.7662], ["N", 0.8405, 0.167, 0.9635], ["O", 0.98, 0.9861, 0.6202], ["O", 0.3316, 0.8093, 0.67], ["N", 0.2495, 0.7888, 0.8629], ["N", 0.4056, 0.8205, 0.801], ["O", 0.0772, 0.1019, 0.7122], ["O", 0.8171, 0.1534, 0.6208], ["O", 0.6828, 0.3377, 0.9639], ["Ga", 0.4899, 0.826, 0.644], ["Ga", 0.0563, 0.0298, 0.8853], ["Ga", 0.4001, 0.2191, 0.8477], ["Ga", 0.8483, 0.5048, 0.9494], ["N", 0.85, 0.3405, 0.8604], ["Ga", 0.3748, 0.5232, 0.749], ["Ga", 0.324, 0.4874, 0.6442], ["O", 0.8739, 0.5321, 0.911], ["O", 0.6659, 0.8387, 0.6202], ["Ga", 0.6242, 0.6718, 0.7956], ["N", 0.7252, 0.894, 0.7197], ["N", 0.3062, 0.3304, 0.7535], ["O", 0.7372, 0.2226, 0.9097]]}, "definitions": "The barrier for holes is the channel's valence edge less the insulator's, and that for electrons is the insulator's conduction edge less the channel's. By our own rule, the glass's valence edge passes over one filled level for every 20 anions, which in oxides usually puts it 0.2 to 0.7 eV under the highest, and with nitrogen can put it further. Its conduction edge passes over up to as many empty levels that are spread over fewer than ten atoms.", "run_times": ["r²SCAN and HSE06 on the channel's crystal (8 atoms): 8 s on 16 vCPUs (Intel Xeon).", "melt, quench and vibrations of the glass with PET-MAD, 6 runs (129 atoms): 2,944 to 3,300 s each on 4 vCPUs (AMD EPYC).", "r²SCAN relaxation of the glass in the DFT code, 6 runs (129 atoms): 248 to 1,184 s each on 16 vCPUs (Intel Xeon).", "levels of the glass in the DFT code, once with HSE06 and twice with dielectric-dependent PBE0, 6 runs (129 atoms): 490 to 1,210 s each on 16 vCPUs (AMD EPYC, Intel Xeon).", "melt and quench of the insulator on the channel with PET-MAD, 10 runs (303 atoms): 1,044 to 2,147 s each on 16 vCPUs (AMD EPYC).", "r²SCAN relaxation of the stack in the DFT code, 10 runs (399 atoms): 216 to 595 s each on 16 vCPUs (Intel Xeon)."]}